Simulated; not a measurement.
{"material": "amorphous SiO₂/largely crystalline HfO₂ with an oxide layer of 75% Nb and 25% Sn", "family": "dipole layers between amorphous silica and largely crystalline hafnia", "design": {"dopant": "Nb", "codopant": "Sn", "share": 25}, "added_cations_1e14_per_cm2": {"Nb": 5.44, "Sn": 1.81}, "method": "Learned potentials made this structure. NEP89 quenched the two films, and PET-MAD relaxed them, and then, with every mass set to 25 u, melted the middle of the stack at 5000 K, held it at 3200 K for 4.5 ps, cooled it to 1400 K in 9 ps and then to 100 K, and relaxed it. r²SCAN at 500 eV (PAW, Γ point, dipole correction) then relaxed it for up to 12 steps, towards 0.12 eV/Å. Atoms tagged 0 stayed where the potentials put them, and those tagged 2 moved as one body. The undoped stacks' and crystalline oxides' values were calculated beforehand in the DFT code, with the same PAW files. A threshold shift is the vacuum step of a blank, which is the same stack with a layer of HfO₂, less this stack's.", "check_against_measurements": "This method missed its check: for six elements, differences between mean shifts were 0.32 V off, where 0.25 was allowed and predicting no change gives 0.44. That supports a large change's direction, and not its size. The other quantities are unchecked. No measured shift was compared for Nb. No measured shift was compared for Sn.", "limits": "There is no silicon channel, gate metal or fixed charge, and the layer was put at the interface by hand. The potentials have no explicit long-range electrostatics. PET-MAD's energies favour large dipoles more than r²SCAN's do, so it probably exaggerates differences between layers. The slab's free faces can set its gap. The melt's height is fixed by an assumed volume for each oxide, which the added thickness mostly repeats.", "note": "This is one small glass. Its step scatters from glass to glass by 0.6 to 1.2 V, depending on the layer, so only the mean of many is a prediction. A state's shares are as the DFT code divides it among the atoms, and another division would give other shares.", "zero_of_the_shifts": "The blank only adds HfO₂ to HfO₂, which should shift nothing, yet its vacuum step lies 0.26 ± 0.05 V from that of the stack with no layer, for an unknown cause. So the zero of these shifts is unsure by about that much, and those from the blank were mostly more negative than the measured ones. This layer's mean shift is negative from the blank and positive from the stack with no layer, so the calculation doesn't show which way it moves a threshold.", "threshold_shift_of_all_cells_V": {"mean": -0.261, "standard_error": 0.077, "cells": 123, "mean_from_the_stack_with_no_layer": 0.012}, "r2SCAN": {"vacuum_step_hafnia_less_silica_eV": -0.418, "slab_gap_eV": 2.723, "highest_filled_state_shares": {"Si": 0.0, "O": 0.95, "Hf": 0.05, "Sn": 0.0, "Nb": 0.0}, "lowest_empty_state_shares": {"Si": 0.01, "O": 0.33, "Hf": 0.03, "Sn": 0.0, "Nb": 0.63}, "threshold_shift_V": -1.208, "largest_force_left_eV_per_angstrom": 0.094, "dopants": {"Nb": {"effective_coordination_number": 4.78, "oxygen_bond_angstrom": 1.929, "share_of_its_oxygens_on_Si": 0.31, "share_of_its_oxygens_on_Hf": 0.62}, "Sn": {"effective_coordination_number": 4.86, "oxygen_bond_angstrom": 2.038, "share_of_its_oxygens_on_Si": 0.4, "share_of_its_oxygens_on_Hf": 0.8}}, "Si_O_Si_bridges": 42, "oxygens_on_one_Si": 12, "O_O_bonds": 0}, "structure_from_the_learned_potentials": {"cell_angstrom": [10.5, 10.5, 30.0], "elements": "Si Si O O Si O O Si O Si Si Si O O O O Si Si O O O O Si O O O O O Si O Si O O O O O Si O Si O Si O O O O O O O O O Si O Si Si Si Si O Si O O O O O Si Si O O O O O O Si O O O O O O Hf O O O O O Hf O O Hf O Hf O O Hf O O O Hf Hf O Hf Hf O O Hf O O O O Hf Hf O Hf Hf Hf O O O O Hf O O O O O O O Hf O Hf Hf O O Hf O O O O Hf Hf Hf O Hf O O O O O O Sn Nb O Sn O O O O O Nb O O O Nb Nb Nb O O Nb O O O O", "tags": "100111101110010111010010101001011010100111000111111010001110000100111010112212212112222221111121121222211212222121211112221111112122212121211122111111111111111111111111111", "positions_angstrom": [[5.611, 4.874, 15.156], [10.06, 7.42, 6.46], [2.42, 7.739, 7.598], [3.715, 8.01, 9.863], [10.5, 0.844, 12.861], [0.57, 3.44, 9.61], [6.371, 4.915, 10.667], [6.4, 3.985, 7.006], [5.045, 0.031, 10.493], [1.809, 0.692, 15.376], [7.447, 0.312, 12.848], [7.18, 6.887, 6.154], [9.618, 8.591, 7.512], [3.933, 1.268, 12.721], [2.889, 2.609, 8.522], [0.694, 9.371, 9.873], [10.114, 3.38, 10.913], [7.676, 4.557, 9.781], [6.654, 5.325, 6.064], [10.238, 4.846, 11.721], [2.307, 5.9, 5.803], [6.117, 7.909, 5.423], [4.896, 4.933, 11.35], [0.992, 3.598, 6.997], [3.988, 4.283, 10.188], [8.722, 7.001, 5.594], [8.083, 7.491, 15.449], [6.251, 1.048, 8.57], [8.091, 9.01, 7.877], [4.131, 4.214, 15.126], [3.432, 8.661, 8.449], [2.424, 0.569, 10.752], [8.005, 3.548, 18.329], [0.709, 1.144, 8.444], [8.547, 3.331, 10.435], [4.889, 4.062, 7.576], [9.308, 6.168, 11.421], [2.571, 5.163, 8.277], [4.986, 8.916, 6.048], [1.886, 7.66, 11.679], [1.605, 0.125, 9.396], [0.44, 9.853, 12.391], [0.806, 8.001, 5.556], [0.138, 6.085, 7.221], [6.625, 2.439, 6.425], [6.73, 1.452, 13.732], [7.375, 0.608, 11.255], [8.3, 6.361, 12.721], [0.006, 2.023, 11.737], [8.581, 5.894, 10.009], [3.488, 7.776, 11.432], [2.778, 10.134, 8.441], [0.646, 8.649, 11.324], [1.266, 2.675, 8.331], [3.678, 4.028, 8.643], [6.469, 0.862, 6.945], [4.36, 6.448, 11.764], [3.816, 0.183, 11.56], [2.844, 7.231, 16.053], [7.447, 4.266, 8.206], [7.717, 10.283, 6.889], [4.834, 8.659, 7.654], [3.55, 8.438, 5.362], [6.554, 0.151, 9.909], [1.484, 5.181, 7.051], [7.299, 7.582, 7.639], [4.883, 3.987, 12.63], [7.548, 9.457, 9.361], [8.971, 0.659, 13.397], [5.354, 0.035, 6.021], [3.851, 9.159, 12.211], [2.321, 7.546, 5.984], [2.215, 9.661, 14.989], [10.136, 9.456, 15.766], [3.652, 4.376, 24.587], [6.098, 7.871, 24.635], [8.01, 0.823, 20.887], [6.417, 6.119, 22.823], [7.534, 0.871, 23.103], [2.752, 6.869, 18.801], [3.696, 6.116, 22.627], [0.531, 7.792, 17.433], [5.07, 0.871, 21.131], [8.951, 9.618, 22.626], [7.535, 4.37, 23.109], [8.905, 7.871, 24.584], [3.651, 0.872, 24.578], [2.286, 7.868, 23.105], [6.093, 0.866, 24.628], [10.193, 3.633, 17.835], [5.924, 3.108, 19.934], [9.465, 2.327, 16.283], [4.147, 9.796, 20.526], [5.349, 5.911, 19.385], [8.899, 0.873, 24.579], [5.877, 6.206, 14.168], [9.175, 6.756, 17.215], [10.199, 6.118, 24.212], [10.057, 7.594, 20.354], [2.286, 4.37, 23.109], [4.951, 9.616, 24.207], [6.416, 2.621, 22.821], [1.171, 9.619, 22.825], [0.37, 4.611, 14.651], [3.714, 4.733, 17.978], [6.096, 4.366, 24.639], [5.895, 9.578, 19.384], [8.945, 2.624, 22.627], [4.948, 6.117, 24.215], [2.283, 0.871, 23.107], [3.696, 2.627, 22.628], [1.285, 8.227, 19.409], [7.537, 7.868, 23.108], [4.107, 2.468, 20.556], [1.167, 6.118, 22.818], [2.437, 1.024, 20.961], [5.179, 7.911, 17.692], [7.611, 8.021, 20.898], [1.514, 1.03, 19.128], [8.903, 4.376, 24.585], [3.699, 9.616, 22.622], [1.166, 2.619, 22.817], [2.669, 9.695, 19.031], [2.342, 7.746, 21.042], [7.707, 4.608, 20.994], [9.955, 3.744, 20.176], [3.167, 3.037, 17.145], [10.135, 5.607, 18.583], [10.198, 9.618, 24.214], [3.658, 6.138, 20.526], [0.848, 7.866, 24.635], [0.842, 0.871, 24.636], [4.948, 2.619, 24.214], [0.337, 9.981, 19.99], [0.846, 4.367, 24.635], [2.993, 4.312, 20.928], [3.655, 7.87, 24.577], [8.199, 2.751, 20.218], [10.197, 2.619, 24.212], [6.072, 4.158, 18.228], [1.16, 0.707, 16.887], [8.912, 9.587, 20.398], [6.422, 9.617, 22.815], [8.945, 6.121, 22.626], [1.293, 3.97, 16.244], [0.864, 1.239, 14.158], [3.494, 1.735, 18.735], [8.729, 9.589, 18.304], [9.326, 5.717, 20.485], [7.282, 7.422, 13.878], [7.857, 0.623, 16.006], [3.484, 2.968, 13.638], [9.316, 3.392, 13.952], [5.221, 2.853, 17.141], [5.719, 5.598, 16.612], [9.826, 1.54, 18.65], [1.798, 3.93, 13.458], [4.0, 6.573, 17.345], [4.883, 7.845, 20.831], [6.858, 3.83, 15.09], [0.507, 6.78, 14.623], [1.138, 8.197, 15.627], [9.372, 0.339, 17.003], [8.06, 2.397, 14.877], [3.028, 1.789, 15.369], [7.092, 9.222, 13.192], [6.272, 7.785, 19.448], [9.909, 7.641, 11.322], [7.719, 6.724, 18.532], [1.48, 2.983, 18.497], [9.424, 5.099, 16.216]]}, "structure_after_r2SCAN": {"cell_angstrom": [10.5, 10.5, 30.0], "elements": "Si Si O O Si O O Si O Si Si Si O O O O Si Si O O O O Si O O O O O Si O Si O O O O O Si O Si O Si O O O O O O O O O Si O Si Si Si Si O Si O O O O O Si Si O O O O O O Si O O O O O O Hf O O O O O Hf O O Hf O Hf O O Hf O O O Hf Hf O Hf Hf O O Hf O O O O Hf Hf O Hf Hf Hf O O O O Hf O O O O O O O Hf O Hf Hf O O Hf O O O O Hf Hf Hf O Hf O O O O O O Sn Nb O Sn O O O O O Nb O O O Nb Nb Nb O O Nb O O O O", "tags": "100111101110010111010010101001011010100111000111111010001110000100111010112212212112222221111121121222211212222121211112221111112122212121211122111111111111111111111111111", "positions_angstrom": [[5.649, 4.881, 15.071], [10.06, 7.42, 6.46], [2.42, 7.739, 7.598], [3.706, 7.997, 9.854], [10.508, 0.847, 12.82], [0.572, 3.458, 9.59], [6.371, 4.937, 10.627], [6.4, 3.985, 7.006], [5.042, -0.023, 10.456], [1.859, 0.676, 15.302], [7.445, 0.331, 12.823], [7.18, 6.887, 6.154], [9.618, 8.591, 7.512], [3.976, 1.281, 12.65], [2.889, 2.609, 8.522], [0.698, 9.356, 9.846], [10.124, 3.387, 10.9], [7.687, 4.567, 9.775], [6.654, 5.325, 6.064], [10.26, 4.854, 11.693], [2.307, 5.9, 5.803], [6.117, 7.909, 5.423], [4.908, 4.934, 11.327], [0.992, 3.598, 6.997], [3.987, 4.277, 10.181], [8.722, 7.001, 5.594], [8.122, 7.473, 15.368], [6.251, 1.048, 8.57], [8.091, 9.01, 7.877], [4.169, 4.215, 15.065], [3.432, 8.661, 8.449], [2.422, 0.547, 10.745], [8.059, 3.563, 18.23], [0.709, 1.144, 8.444], [8.553, 3.341, 10.43], [4.889, 4.062, 7.576], [9.32, 6.168, 11.398], [2.571, 5.163, 8.277], [4.986, 8.916, 6.048], [1.885, 7.662, 11.672], [1.601, 0.12, 9.391], [0.424, 9.85, 12.356], [0.806, 8.001, 5.556], [0.138, 6.085, 7.221], [6.625, 2.439, 6.425], [6.731, 1.471, 13.7], [7.364, 0.634, 11.23], [8.299, 6.353, 12.676], [0.019, 2.012, 11.683], [8.6, 5.896, 9.98], [3.486, 7.766, 11.424], [2.778, 10.134, 8.441], [0.646, 8.644, 11.303], [1.266, 2.675, 8.331], [3.678, 4.028, 8.643], [6.469, 0.862, 6.945], [4.353, 6.436, 11.74], [3.826, 0.163, 11.534], [2.881, 7.204, 15.942], [7.447, 4.266, 8.206], [7.717, 10.283, 6.889], [4.834, 8.659, 7.654], [3.55, 8.438, 5.362], [6.553, 0.143, 9.901], [1.484, 5.181, 7.051], [7.299, 7.582, 7.639], [4.929, 3.979, 12.596], [7.553, 9.454, 9.356], [8.977, 0.684, 13.347], [5.354, 0.035, 6.021], [3.857, 9.148, 12.198], [2.321, 7.546, 5.984], [2.272, 9.654, 14.905], [10.19, 9.442, 15.678], [3.697, 4.399, 24.485], [6.142, 7.893, 24.533], [8.062, 0.837, 20.786], [6.462, 6.141, 22.721], [7.578, 0.893, 23.0], [2.799, 6.871, 18.692], [3.741, 6.138, 22.524], [0.598, 7.785, 17.333], [5.117, 0.891, 21.025], [8.995, 9.641, 22.524], [7.579, 4.392, 23.007], [8.949, 7.894, 24.481], [3.696, 0.894, 24.476], [2.33, 7.89, 23.002], [6.137, 0.889, 24.526], [10.248, 3.642, 17.763], [5.964, 3.135, 19.846], [9.504, 2.322, 16.211], [4.201, 9.82, 20.421], [5.385, 5.944, 19.257], [8.943, 0.895, 24.477], [5.877, 6.225, 14.091], [9.241, 6.76, 17.12], [10.243, 6.141, 24.11], [10.111, 7.607, 20.266], [2.33, 4.392, 23.007], [4.995, 9.639, 24.104], [6.46, 2.643, 22.718], [1.215, 9.642, 22.722], [0.418, 4.606, 14.579], [3.77, 4.722, 17.881], [6.141, 4.388, 24.536], [5.939, 9.599, 19.254], [8.989, 2.646, 22.524], [4.992, 6.14, 24.112], [2.327, 0.893, 23.005], [3.74, 2.649, 22.526], [1.337, 8.229, 19.312], [7.582, 7.891, 23.006], [4.15, 2.49, 20.463], [1.211, 6.141, 22.715], [2.489, 1.033, 20.86], [5.223, 7.916, 17.56], [7.662, 8.029, 20.774], [1.556, 1.018, 19.038], [8.947, 4.399, 24.482], [3.743, 9.639, 22.52], [1.21, 2.642, 22.715], [2.716, 9.693, 18.93], [2.396, 7.758, 20.936], [7.744, 4.64, 20.884], [9.997, 3.771, 20.084], [3.232, 3.026, 17.065], [10.2, 5.628, 18.506], [10.242, 9.64, 24.111], [3.712, 6.163, 20.427], [0.892, 7.889, 24.532], [0.886, 0.893, 24.534], [4.992, 2.642, 24.111], [0.38, 9.983, 19.874], [0.89, 4.389, 24.532], [3.042, 4.34, 20.818], [3.699, 7.892, 24.475], [8.238, 2.761, 20.12], [10.241, 2.642, 24.109], [6.126, 4.168, 18.135], [1.203, 0.693, 16.807], [8.961, 9.598, 20.322], [6.466, 9.64, 22.713], [8.989, 6.143, 22.524], [1.345, 3.946, 16.147], [0.9, 1.233, 14.097], [3.553, 1.732, 18.649], [8.779, 9.582, 18.208], [9.36, 5.743, 20.393], [7.286, 7.438, 13.818], [7.901, 0.611, 15.92], [3.518, 2.963, 13.587], [9.364, 3.375, 13.886], [5.298, 2.844, 17.054], [5.775, 5.603, 16.523], [9.861, 1.552, 18.567], [1.836, 3.914, 13.361], [4.048, 6.57, 17.248], [4.936, 7.875, 20.713], [6.912, 3.868, 14.987], [0.548, 6.764, 14.515], [1.192, 8.179, 15.527], [9.416, 0.326, 16.916], [8.1, 2.406, 14.825], [3.086, 1.766, 15.293], [7.109, 9.241, 13.135], [6.314, 7.81, 19.318], [9.913, 7.64, 11.293], [7.765, 6.748, 18.407], [1.533, 2.968, 18.406], [9.492, 5.09, 16.142]]}, "run_times": ["melt and quench of 2 cells with the learned potential PET-MAD, 64 runs (171 atoms): 3,361 to 6,929 s each on 4 vCPUs (AMD EPYC, Intel Xeon).", "r²SCAN relaxation, 128 runs (171 atoms): 155 to 892 s each on 16 vCPUs (AMD EPYC, Intel Xeon).", "HSE06 single point, 4 runs (171 atoms): 633 to 824 s each on 16 vCPUs (AMD EPYC, Intel Xeon)."]}